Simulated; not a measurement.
{"formula": "Sb8Te9", "space_group": "R-3m", "property": "shifts of the vibrations at Γ with pressure", "method": {"name": "harmonic modes at Γ, from force constants by displacements in r²SCAN+rVV10, in cells with 2% less and more volume, with the shape and atoms relaxed", "program": "The DFT code, with our own scripts for the modes and their slopes", "known_error": "In our only test on a metal, Sb, the slope was nearly twice the measured one, while in 14 insulators without moments, half of 62 measured slopes, all under 10 cm⁻¹ per GPa, were met within 0.4."}, "notes": ["A Grüneisen parameter is −d ln ν/d ln V, and a slope is that times the frequency over the bulk modulus, both at zero pressure and 0 K.", "Under 50 cm⁻¹ neither a Grüneisen parameter nor a slope counts as a value, since a small error in the forces can change them much.", "In our tests, two codes' Grüneisen parameters differed by up to 0.15 for lines above 170 cm⁻¹, and mostly by up to 0.4 for those from 90 to 150, and none under 90 was compared. For a line near 90 cm⁻¹ that pressure softens fast, they were −5.9 and −4.4.", "The k-points can move a metal's low modes far: in our tests a denser mesh raised one by half in one metal, and made a large imaginary one real in another.", "The values leave out spin–orbit coupling."], "caution": "Some of these results are doubtful; see the notes after them.", "values": {"highest_mode_slope_cm-1_per_GPa": -0.4, "highest_mode_gruneisen_parameter": -0.07, "least_gruneisen_parameter_of_modes_from_50_cm-1": -0.07, "modes": [{"frequency_cm-1": 14, "symmetry": "Eg", "allowed_in": "Raman", "gruneisen_parameter": null, "slope_cm-1_per_GPa": null, "kinetic_energy_and_motion": "Te 50%, Sb 50%"}, {"frequency_cm-1": 14, "symmetry": "Eu", "allowed_in": "infrared", "gruneisen_parameter": null, "slope_cm-1_per_GPa": null, "kinetic_energy_and_motion": "Sb 52%, Te 48%"}, {"frequency_cm-1": 19, "symmetry": "A1g", "allowed_in": "Raman", "gruneisen_parameter": null, "slope_cm-1_per_GPa": null, "kinetic_energy_and_motion": "Te 61%, Sb 39%"}, {"frequency_cm-1": 21, "symmetry": "A2u", "allowed_in": "infrared", "gruneisen_parameter": null, "slope_cm-1_per_GPa": null, "kinetic_energy_and_motion": "Te 52%, Sb 48%"}, {"frequency_cm-1": 29, "symmetry": "Eu", "allowed_in": "infrared", "gruneisen_parameter": null, "slope_cm-1_per_GPa": null, "kinetic_energy_and_motion": "Sb 95%"}, {"frequency_cm-1": 36, "symmetry": "A2u", "allowed_in": "infrared", "gruneisen_parameter": null, "slope_cm-1_per_GPa": null, "kinetic_energy_and_motion": "Sb 82%, Te 18%"}, {"frequency_cm-1": 45, "symmetry": "Eg", "allowed_in": "Raman", "gruneisen_parameter": null, "slope_cm-1_per_GPa": null, "kinetic_energy_and_motion": "Sb 55%, Te 45%"}, {"frequency_cm-1": 46, "symmetry": "Eu", "allowed_in": "infrared", "gruneisen_parameter": null, "slope_cm-1_per_GPa": null, "kinetic_energy_and_motion": "Sb 57%, Te 43%"}, {"frequency_cm-1": 47, "symmetry": "Eg", "allowed_in": "Raman", "gruneisen_parameter": null, "slope_cm-1_per_GPa": null, "kinetic_energy_and_motion": "Sb 58%, Te 42%"}, {"frequency_cm-1": 64, "symmetry": "A1g", "allowed_in": "Raman", "gruneisen_parameter": 0.8, "slope_cm-1_per_GPa": 1.6, "kinetic_energy_and_motion": "Te 64%, Sb 36%"}, {"frequency_cm-1": 67, "symmetry": "A2u", "allowed_in": "infrared", "gruneisen_parameter": 1.7, "slope_cm-1_per_GPa": 3.7, "kinetic_energy_and_motion": "Te 62%, Sb 38%"}, {"frequency_cm-1": 68, "symmetry": "A1g", "allowed_in": "Raman", "gruneisen_parameter": 1.5, "slope_cm-1_per_GPa": 3.5, "kinetic_energy_and_motion": "Te 64%, Sb 36%"}, {"frequency_cm-1": 69, "symmetry": "Eu", "allowed_in": "infrared", "gruneisen_parameter": 2.0, "slope_cm-1_per_GPa": 4.7, "kinetic_energy_and_motion": "Sb 57%, Te 43%; stretches Sb–Te"}, {"frequency_cm-1": 83, "symmetry": "Eg", "allowed_in": "Raman", "gruneisen_parameter": 2.9, "slope_cm-1_per_GPa": 8.0, "kinetic_energy_and_motion": "Te 51%, Sb 49%; stretches Sb–Te"}, {"frequency_cm-1": 86, "symmetry": "Eu", "allowed_in": "infrared", "gruneisen_parameter": 3.3, "slope_cm-1_per_GPa": 9.5, "kinetic_energy_and_motion": "Te 53%, Sb 47%; stretches Sb–Te"}, {"frequency_cm-1": 102, "symmetry": "Eg", "allowed_in": "Raman", "gruneisen_parameter": 0.4, "slope_cm-1_per_GPa": 1.5, "kinetic_energy_and_motion": "Te 98%"}, {"frequency_cm-1": 102, "symmetry": "Eu", "allowed_in": "infrared", "gruneisen_parameter": 0.5, "slope_cm-1_per_GPa": 1.6, "kinetic_energy_and_motion": "Te 98%"}, {"frequency_cm-1": 103, "symmetry": "Eu", "allowed_in": "infrared", "gruneisen_parameter": 0.6, "slope_cm-1_per_GPa": 2.0, "kinetic_energy_and_motion": "Te 98%"}, {"frequency_cm-1": 110, "symmetry": "Eg", "allowed_in": "Raman", "gruneisen_parameter": 0.6, "slope_cm-1_per_GPa": 2.2, "kinetic_energy_and_motion": "Te 56%, Sb 44%; stretches Sb–Te"}, {"frequency_cm-1": 111, "symmetry": "Eu", "allowed_in": "infrared", "gruneisen_parameter": 0.7, "slope_cm-1_per_GPa": 2.8, "kinetic_energy_and_motion": "Te 57%, Sb 43%; stretches Sb–Te"}, {"frequency_cm-1": 112, "symmetry": "A2u", "allowed_in": "infrared", "gruneisen_parameter": 0.4, "slope_cm-1_per_GPa": 1.5, "kinetic_energy_and_motion": "Te 98%; stretches Sb–Te"}, {"frequency_cm-1": 112, "symmetry": "Eg", "allowed_in": "Raman", "gruneisen_parameter": 0.7, "slope_cm-1_per_GPa": 2.7, "kinetic_energy_and_motion": "Te 58%, Sb 42%; stretches Sb–Te"}, {"frequency_cm-1": 116, "symmetry": "A1g", "allowed_in": "Raman", "gruneisen_parameter": 0.6, "slope_cm-1_per_GPa": 2.2, "kinetic_energy_and_motion": "Te 100%; stretches Sb–Te"}, {"frequency_cm-1": 116, "symmetry": "A2u", "allowed_in": "infrared", "gruneisen_parameter": 0.6, "slope_cm-1_per_GPa": 2.4, "kinetic_energy_and_motion": "Te 100%"}, {"frequency_cm-1": 152, "symmetry": "Eg", "allowed_in": "Raman", "gruneisen_parameter": 0.1, "slope_cm-1_per_GPa": 0.7, "kinetic_energy_and_motion": "Sb 100%; stretches Sb–Sb"}, {"frequency_cm-1": 153, "symmetry": "A2u", "allowed_in": "infrared", "gruneisen_parameter": 0.0, "slope_cm-1_per_GPa": 0.2, "kinetic_energy_and_motion": "Sb 59%, Te 41%; stretches Sb–Te"}, {"frequency_cm-1": 164, "symmetry": "A1g", "allowed_in": "Raman", "gruneisen_parameter": 0.4, "slope_cm-1_per_GPa": 2.2, "kinetic_energy_and_motion": "Sb 62%, Te 38%; stretches Sb–Te"}, {"frequency_cm-1": 166, "symmetry": "A2u", "allowed_in": "infrared", "gruneisen_parameter": 0.6, "slope_cm-1_per_GPa": 3.1, "kinetic_energy_and_motion": "Sb 61%, Te 39%; stretches Sb–Te"}, {"frequency_cm-1": 169, "symmetry": "A1g", "allowed_in": "Raman", "gruneisen_parameter": 0.2, "slope_cm-1_per_GPa": 1.4, "kinetic_energy_and_motion": "Sb 65%, Te 35%; stretches Sb–Te"}, {"frequency_cm-1": 170, "symmetry": "A2u", "allowed_in": "infrared", "gruneisen_parameter": 0.28, "slope_cm-1_per_GPa": 1.6, "kinetic_energy_and_motion": "Sb 64%, Te 36%; stretches Sb–Te"}, {"frequency_cm-1": 172, "symmetry": "A1g", "allowed_in": "Raman", "gruneisen_parameter": 0.32, "slope_cm-1_per_GPa": 1.9, "kinetic_energy_and_motion": "Sb 64%, Te 36%; stretches Sb–Te"}, {"frequency_cm-1": 180, "symmetry": "A1g", "allowed_in": "Raman", "gruneisen_parameter": -0.07, "slope_cm-1_per_GPa": -0.4, "kinetic_energy_and_motion": "Sb 98%; stretches Sb–Sb and Sb–Te"}], "bulk_modulus_GPa": 30, "percent_change_of_axes_for_1_percent_of_volume": {"a": 0.15, "c": 0.7}}, "structure": {"cell": {"a": 4.293, "c": 103.94}, "sites": [["Sb", "6c", 0, 0, 0.1179], ["Sb", "6c", 0, 0, 0.174], ["Sb", "6c", 0, 0, 0.3523], ["Sb", "6c", 0, 0, 0.4133], ["Te", "3a", 0, 0, 0], ["Te", "6c", 0, 0, 0.0637], ["Te", "6c", 0, 0, 0.2343], ["Te", "6c", 0, 0, 0.2981], ["Te", "6c", 0, 0, 0.4676]], "relaxed_in": "r²SCAN+rVV10", "starting_structure": "a measured one from the Crystallography Open Database"}, "ground_state": {"method": "r²SCAN+rVV10", "program": "dft", "energy_above_hull_meV_per_atom": 3, "magnetic_order": "none"}, "notes_on_the_results": {"notes": ["If it's really a metal, free electrons largely hide the infrared lines.", "The lowest frequency is too near zero to tell whether the crystal would distort, since for such a vibration a real one under 20 cm⁻¹ can't be told from an imaginary one.", "A separate calculation of its harmonic spectrum, by frozen waves, found no imaginary mode at its own wavevectors.", "The remaining notes are on the crystal's structure and ground state.", "The ground state's bands, in r²SCAN+rVV10, touch or overlap only slightly, and that functional can close a real gap."]}, "run_times": {"this_property": ["r²SCAN+rVV10 relaxation in a fixed cell, 7 runs (17 atoms, 100 k-points): from 15 s (1 step) to 31 s (6 steps) on 16 vCPUs (AMD EPYC), summing to 2.6 min.", "r²SCAN+rVV10 finite-difference Γ-point phonons with their ground state, 3 runs (17 atoms, 196 k-points): 34 to 41 min each on 16 vCPUs (AMD EPYC), summing to 1.9 h.", "Together these used 31 vCPU-hours."]}}